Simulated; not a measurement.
{"formula": "Sn4SbSe3", "space_group": "I4/mmm", "property": "relaxed structure and formation energy", "method": {"name": "r²SCAN+rVV10", "program": "dft"}, "notes": ["A learned potential took the relaxation's first steps, and DFT finished it. No distortion of lower symmetry was looked for, except any that an order of spins or orbitals brings, so the crystal may be unstable against one.", "The values with spin–orbit coupling rest on a further run, with no atom moved. All the others leave it out.", "The hull is built from a list of measured and predicted phases of these elements, in the same method. Most of those were relaxed by a learned potential and then loosely by DFT, which in a few left the potential's cell as it was.", "The states at the Fermi level are averaged over about 0.1 eV.", "A label such as Sn1 counts that element's sites, in the structure's order.", "The formation energy is relative to grey Sn, rhombohedral Sb and trigonal Se.", "Our list of phases has no other structure of this formula, so none was compared."], "structure": {"cell": {"a": 5.992, "c": 12.119}, "sites": [["Sn", "4c", 0, 0.5, 0], ["Sn", "4e", 0, 0, 0.2523], ["Sb", "2a", 0, 0, 0], ["Se", "2b", 0, 0, 0.5], ["Se", "4d", 0, 0.5, 0.25]], "relaxed_in": "r²SCAN+rVV10", "before_relaxation": {"source": "a calculated one from the Alexandria database", "space_group": "I4/mmm", "cell": {"a": 6.056, "c": 12.251}, "sites": [["Sn", "4c", 0, 0.5, 0], ["Sn", "4e", 0, 0, 0.2519], ["Sb", "2a", 0, 0, 0], ["Se", "2b", 0, 0, 0.5], ["Se", "4d", 0, 0.5, 0.25]]}}, "values": {"formation_energy_eV_per_atom": -0.302, "energy_above_hull_meV_per_atom": 60, "cohesive_energy_eV_per_atom": 3.4, "band_gap_eV": 0.0, "states_at_fermi_level_per_eV_per_atom": 0.31, "unenhanced_sommerfeld_coefficient_mJ_per_K2_per_mol_of_atoms": 0.73, "density_g_per_cm3": 6.36, "volume_Å3_per_atom": 27.2, "magnetic_order": "none", "formation_energy_with_spin_orbit_eV_per_atom": -0.295, "band_gap_with_spin_orbit_eV": 0.0, "states_at_fermi_level_with_spin_orbit_per_eV_per_atom": 0.32, "dimensions_of_bonding": 3, "is_polar": false, "nearest_neighbours_Å": {"Sn–Sb": 3.0, "Sn–Se": 3.0}, "neighbours": {"Sn1": "2 Sb at 3.00 Å and 4 Se (2 at 3.00 and 2 at 3.03 Å)", "Sn2": "5 Se at 3.00 Å and 1 Sb at 3.06 Å", "Sb": "6 Sn (4 at 3.00 and 2 at 3.06 Å) [octahedron]", "Se1": "6 Sn at 3.00 Å", "Se2": "6 Sn (4 at 3.00 and 2 at 3.03 Å)"}, "lowest_mixture_of_other_formulas": [{"formula": "SnSe", "space_group": "Pnma", "share_of_atoms": 0.75, "formation_energy_eV_per_atom": -0.478, "structure_is_from": "the Materials Project"}, {"formula": "SnSb", "space_group": "C2/m", "share_of_atoms": 0.25, "formation_energy_eV_per_atom": -0.014, "structure_is_by_analogy": true}], "energy_above_that_mixture_meV_per_atom": 60}, "notes_on_the_results": {"notes": ["Through its 4 Se, Sn1 shares edges with 4 Sn, and corners with 12 Sn (Sn–Se–Sn 90 to 180°). Through its 5 Se, Sn2 shares edges with 8 Sn, and corners with 9 Sn (Sn–Se–Sn 91 to 180°). That count leaves out Sb.", "No lower state came from starting with parallel or opposed spins."], "on_the_method": {"known_error": "On compounds with a large volume per atom in our tests, it missed measured formation enthalpies by 0.06 eV per atom and volumes by 1.7% on average. Its competing phases and elements may have used any of our builds. Put on one zero, their energies agreed within 0.13 meV per atom in nine of ten, but about one magnetic run in fifty ended in another state."}}, "run_times": {"relaxation_and_ground_state": ["The learned potential PET-MAD, first guess at the structure, which DFT may not use (8 atoms): 9 s on 4 vCPUs (AMD EPYC).", "r²SCAN+rVV10 single point, 6 runs (8 atoms): from 5 s (147 k-points, light settings) to 8 s (147 k-points, spin-polarised, light settings) on 4 vCPUs (AMD EPYC), summing to 41 s.", "r²SCAN+rVV10 single point, 2 runs (16 atoms, 72 k-points, spin-polarised, light settings): 9 to 10 s each on 16 vCPUs (AMD EPYC).", "r²SCAN+rVV10 relaxation (8 atoms, 200 k-points, 5 steps): 7 s on 16 vCPUs (Intel Xeon).", "r²SCAN+rVV10 single point with band energies (8 atoms, 200 k-points, bands at 112 k-points): 9 s on 16 vCPUs (AMD EPYC).", "r²SCAN+rVV10 single point with density of states (8 atoms, 5×5×5 k-mesh, 10×10×10 k-mesh for the density of states): 8 s on 16 vCPUs (AMD EPYC).", "r²SCAN+rVV10+SOC single point with density of states (8 atoms, 5×5×5 k-mesh, 10×10×10 k-mesh for the density of states): 18 s on 16 vCPUs (Intel Xeon).", "Together these used 20 vCPU-minutes."]}}